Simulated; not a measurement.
{"formula": "Dy3AgGeS7", "space_group": "P6_3", "property": "point defect", "of": {"defect": "interstitial H"}, "method": {"name": "HSE06 supercell at one k-point, with the atoms held where r²SCAN left them after a search in PBEsol, and corrected for its size", "program": "VASP 6.6.1, with our DFT code for the band gap and the permittivities, and pydefect 0.10.1 for the correction", "known_error": "Hydrogen's levels were 0.09 eV from measured ones on average in eight semiconductors."}, "notes": ["Charges from +1 to −1 were calculated, in a supercell of 48 atoms whose images lie 10.0 Å apart. There, at one mean-value k-point, away from Γ, VASP relaxed eleven defect structures with PBEsol, and then, with r²SCAN, the best at each charge that the defect held. A relaxation stops, often at its first step in the second functional, once it is predicted to gain under 4 meV more in the first or 8 meV in the second, and that gain is counted. One that runs out of steps may have up to 50 meV left. The size correction (after Kumagai and Oba) uses a static permittivity of 15.8 to 16.3 by axis.", "Only its likeliest places were calculated, so a lower one may have been missed. Only the nearest neighbours are listed, so longer bonds may be left out.", "The remaining notes are on the crystal's structure and ground state.", "Dy is calculated as trivalent, with its 4f electrons held in the core, so their moment and levels are left out. Its PAW file is pslibrary's, regenerated with an added f projector that was set by agreement with VASP.", "r²SCAN puts Cu's and Ag's filled d levels too high, so such a compound's gap is typically 0.6 to 1.1 eV too narrow, and can close."], "caution": "Some of these results are doubtful; see the notes after them.", "values": {"host_band_gap_eV": 2.92, "stable_charges": [1, -1], "transition_levels": [{"charges": "+1/-1", "above_valence_band_eV": 1.6, "below_conduction_band_eV": 1.33}]}, "structure": {"cell": {"a": 9.981, "c": 5.774}, "sites": [["Ag", "2a", 0, 0, 0], ["Dy", "6c", 0.1332, 0.361, 0.3978], ["Ge", "2b", "1/3", "2/3", 0.813], ["S", "2b", "1/3", "2/3", 0.1919], ["S", "6c", 0.107, 0.275, 0.9366], ["S", "6c", 0.1016, 0.5807, 0.6514]], "relaxed_in": "r²SCAN", "starting_structure": "a guess, made by putting other elements into another crystal's structure, and relaxing or resizing it with learned potentials"}, "ground_state": {"method": "r²SCAN", "program": "our DFT code", "energy_above_hull_meV_per_atom": 10, "magnetic_order_without_4f_moments": "none"}, "notes_on_the_results": {"notes": ["VASP then ran HSE06 on four of the defect's structures and on the perfect cell, with the atoms held. Those are the states that were stable in r²SCAN or might become so, and the hybrid hasn't tested any other charge. The valence-band top is the perfect cell's highest level, moved by r²SCAN's step from its k-point to the true top, and the gap of 2.9 eV is HSE06's by our DFT code. The 4f electrons of Dy are held in the core, so any band edge, level or trapping that they would bring is left out.", "As the Fermi level rises through the gap, the defect's charge goes from +1 to −1. (+1/−1) lies 1.60 eV above the valence-band top and 1.33 eV below the conduction-band bottom. It takes more than one electron at once (negative U), and there the charge 0 lies 0.86 eV higher.", "Counting from the valence-band top, the study from r²SCAN's energies, in the same gap, has (+1/−1) at 1.57 eV.", "At a charge of +1, it has 1 S at 1.37 Å. At a charge of −1, it has 2 Dy at 2.00 to 2.05 Å.", "HSE06 often makes so wide a gap too narrow, by a few tenths of an eV or, in the widest, by over 2 eV, so levels may lie further from one edge or both than is given, and one just inside the true gap may be missed."]}, "run_times": {"this_property": ["Our DFT code, r²SCAN single point (24 atoms, 36 k-points): 14 s on 4 vCPUs (AMD EPYC).", "Our DFT code, HSE06 single point with band energies (24 atoms, 36 k-points, bands at 4 k-points): 11 min on 16 vCPUs (Intel Xeon).", "Our DFT code, r²SCAN single point with band energies (24 atoms, 45 k-points, bands at 4 k-points): 22 s on 4 vCPUs (AMD EPYC).", "Our DFT code, r²SCAN DFPT Γ-point phonons, permittivity and Born charges with their ground state (24 atoms, 45 k-points, 288-point k-mesh for the field's response in a reduced basis): 26 min on 16 vCPUs (Intel Xeon).", "pydefect, finite-size charge corrections, 17 runs: 2 to 3 s each on 4 vCPUs (AMD EPYC), summing to 37 s.", "Its runs, timed or not, include those on the perfect crystal, and the semilocal search for the defect's structures."]}}